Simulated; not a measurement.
{"formula": "GaSe", "space_group": "R-3m", "property": "infrared spectrum", "method": {"name": "r²SCAN+rVV10, from the harmonic vibrations at Γ and the Born charges, with the response to a field in r²SCAN", "program": "dft", "known_error": "In our tests of r²SCAN on 200 measured infrared and Raman lines of 41 crystals, half of the frequencies were within 1.6% and nine in ten within 7%, soft ones worst, but no intensity was compared with a measurement."}, "notes": ["By symmetry, the optical modes are 2A1g + 2Eg, seen in Raman spectra alone; and A2u + Eu, seen in infrared spectra alone.", "Only a few kinds of bond are examined in naming a mode's motion, so it may also stretch others.", "The lines are at their harmonic, transverse frequencies. Stability away from Γ wasn't calculated. Intensities are areas, averaged over directions and for a mole of the formula as it's written. A relative one has the largest as 100, and is null where symmetry forbids the line. Brackets give the direction of the field that is absorbed. Only the main shares of the kinetic energy are given.", "The remaining notes are on the crystal's structure and ground state.", "The gap in r²SCAN+rVV10 is typically 20 to 30% too narrow, by our tests."], "structure": {"cell": {"a": 3.765, "c": 24.049}, "sites": [["Ga", "6c", 0, 0, 0.0504], ["Se", "6c", 0, 0, 0.235]], "relaxed_in": "r²SCAN+rVV10", "starting_structure": "a calculated one from the Alexandria database"}, "values": {"infrared_active_lines": 2, "strongest_line_cm-1": 212, "its_intensity_km_per_mol": 274, "total_intensity_km_per_mol": 294, "highest_polar_longitudinal_frequency_cm-1": 253, "lines": [{"frequency_cm-1": 60, "symmetry": "Eg", "relative_intensity": null, "raman_active": true, "kinetic_energy": "Se 53%, Ga 47%"}, {"frequency_cm-1": 134, "symmetry": "A1g", "relative_intensity": null, "raman_active": true, "kinetic_energy": "Se 85%, Ga 15%"}, {"frequency_cm-1": 206, "symmetry": "Eg", "relative_intensity": null, "raman_active": true, "kinetic_energy": "Ga 53%, Se 47%", "motion": "stretches Ga–Se"}, {"frequency_cm-1": 212, "symmetry": "Eu (⊥ c)", "relative_intensity": 100, "raman_active": false, "kinetic_energy": "Ga 53%, Se 47%", "motion": "stretches Ga–Se"}, {"frequency_cm-1": 238, "symmetry": "A2u (∥ c)", "relative_intensity": 7, "raman_active": false, "kinetic_energy": "Ga 53%, Se 47%"}, {"frequency_cm-1": 310, "symmetry": "A1g", "relative_intensity": null, "raman_active": true, "kinetic_energy": "Ga 85%, Se 15%"}]}, "ground_state": {"method": "r²SCAN+rVV10", "program": "dft", "energy_above_hull_meV_per_atom": 0, "magnetic_order": "none"}, "notes_on_the_results": {"notes": ["The Born charges, as means over directions and each element's atoms, are 1.81 for Ga and −1.81 for Se. A line's dipole needn't follow from the mean Born charges, since their principal values run from 0.87 to 2.28 for Ga and from −2.28 to −0.87 for Se."]}, "run_times": {"this_property": ["r²SCAN+rVV10 finite-difference Γ-point phonons with their ground state (4 atoms, 256 k-points): 11 s on 16 vCPUs (AMD EPYC).", "r²SCAN DFPT permittivity and Born charges with their ground state (4 atoms, 256 k-points, 1,372-point k-mesh for the density and further k-points of its own for the field's response): 2.1 min on 4 vCPUs (AMD EPYC).", "Together these used 11 vCPU-minutes."]}}